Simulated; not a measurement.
{"formula": "CrHfTe4", "space_group": "P2/m", "property": "magnetocrystalline anisotropy and orbital moments", "method": {"name": "r²SCAN with spin–orbit coupling, in the projected form, by second variation, summed by tetrahedra", "program": "dft", "known_error": "On 20 ferromagnetic metals in our tests, given their measured structures and orders, it had the measured easy direction for 16 and the anisotropy constant within a factor of two for 10, but another order can reverse its sign. r²SCAN has no unique form for spins that can tilt. On 60 random magnets with small cells, in the DFT code but with smearing, older PAW data and coarser k-meshes, the spin–orbit part in its multicollinear form, which we trust less, differed from the projected form's by a median of 21%, and had the other sign for 6. In the projected form, second variation came within 10% of self-consistent runs for 56 of the 58 of those that had both."}, "notes": ["These values belong to the calculated collinear order, which may well not be the real one, and another order would have others.", "The anisotropy is for 0 K, and includes the dipolar energy. We haven't tested the orbital moments against measurements.", "An element's sites are numbered as they come in the structure.", "The remaining notes are on the crystal's structure and ground state.", "r²SCAN+rVV10 can give a metal moments that are too large, or that the real one lacks, and can choose the wrong order."], "caution": "Some of these results are doubtful; see the notes after them.", "values": {"anisotropy_constant_MJ_per_m3": 0.0037, "anisotropy_energy_meV_per_magnetic_atom": 0.0039, "hard_axis": "[−0.82 0 1]", "direction_is_clear_of_the_k_point_error": false, "spin_magnetisation_T": 0.18, "orbital_moments_μB": {"spins along [1 0 0.84]": {"Cr": 0.037, "Hf": 0.005, "Te1": 0.009, "Te2": 0.018}, "spins along b": {"Cr": 0.038, "Hf": 0.008, "Te1": 0.01, "Te2": 0.019}}}, "structure": {"cell": {"a": 6.657, "b": 3.909, "c": 6.564, "beta": 90.5}, "sites": [["Cr", "1a", 0, 0, 0], ["Hf", "1e", 0.5, 0.5, 0], ["Te", "2m", 0.3222, 0, 0.7358], ["Te", "2n", 0.1532, 0.5, 0.2487]], "relaxed_in": "r²SCAN+rVV10", "starting_structure": "a calculated one, made by putting other elements into a structure from the Materials Project or the Crystallography Open Database and relaxing it with the learned potential PET-OMat"}, "ground_state": {"method": "r²SCAN+rVV10", "program": "dft", "energy_above_hull_meV_per_atom": 31, "magnetic_order": "ferromagnetic", "kind_of_order_is_decided_in_this_method": false}, "notes_on_the_results": {"notes": ["Spin–orbit coupling is added to the collinear state by second variation. In r²SCAN the spin moments within atomic spheres are Cr 3.03, Te1 −0.08, Te2 −0.11 μB.", "The easiest direction comes out as [1 0 0.84]. Spins along b cost 0.004 meV per magnetic atom more, and along [−0.82 0 1], the hardest, 1.391. The barrier between the first two is K = 0.004 MJ/m³, to within about 0.090 from the k-points and how they are summed. K is too near its error, so which direction is easier isn't settled.", "In meV per magnetic atom, the energy along b less that along [1 0 0.84] is made of +0.042 from spin–orbit coupling in second variation with smearing, −0.016 from removing the smearing and −0.022 from the dipolar fields between the atoms (without a sample's shape). Half the change in each element's spin–orbit energy is Cr +0.028, Hf −0.083, Te +0.284. That splits what two elements cause together equally between them, and would add up to the first part if second order were exact. Here the shares add up to +0.229, which is far from it, so they are at best a rough guide to which element causes the anisotropy.", "Orbital moments are means over a site's atoms, projected on orthogonalised (Löwdin) atomic orbitals, in second variation, and positive where parallel to the atom's spin.", "The anisotropy field 2|K|/M would be 0.051 T and the hardness 0.38, but no field, magnetic hardness or energy product is given as a value, since K's sign isn't settled.", "The elements' parts add up to far more than the first part, as second order isn't enough, so second variation may be far off a self-consistent result.", "The dipolar part is summed over the spin density of the run without spin–orbit coupling. It leaves out each atom's field on itself, taking an atom to be all the points that lie nearest to it.", "In its projected form, r²SCAN sees the spin density only along the direction that is being tested, so a tilt of the spins away from that direction has no exchange field.", "The finest k-mesh has 5,832 points. The directions' energies are summed on it by tetrahedra, which have no smearing but converge more slowly with the k-mesh. The density, the spin and orbital moments and the elements' shares have a Gaussian smearing of 0.1 eV. The PAW data and the cutoff, of 528 eV, are the defaults of the DFT code.", "The remaining notes are on the crystal's structure and ground state.", "The magnetic order is undecided, since the lowest states are too close to rank with confidence."]}, "run_times": {"this_property": ["r²SCAN single point (6 atoms, 216 k-points, spin-polarised): 1.8 min on 4 vCPUs (Intel Xeon).", "NumPy and SciPy, dipolar sum over the spin density: 9 s on 4 vCPUs (Intel Xeon).", "r²SCAN single point with force-theorem magnetic anisotropy, continued from the converged state, 2 runs (6 atoms, 216 k-points, spin-polarised): 15 min (1,728-point k-mesh for the non-self-consistent bands) and 27 min (5,832-point k-mesh for the non-self-consistent bands) on 4 vCPUs (Intel Xeon).", "Together these used 2.9 vCPU-hours."]}}